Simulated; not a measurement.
{"formula": "Li2CrCl4", "space_group": "C2/m", "property": "infrared spectrum", "method": {"name": "r²SCAN+U (U = 1 eV on Cr), from the harmonic vibrations at Γ and the Born charges, with those charges from Berry phases, and with the electronic permittivity in HSE06", "program": "dft", "known_error": "In our tests of r²SCAN on 200 measured infrared and Raman lines of 41 crystals, half of the frequencies were within 1.6% and nine in ten within 7%, soft ones worst, but no intensity was compared with a measurement; none of those tests was on a magnet."}, "notes": ["In our tests HSE06's electronic permittivity was 5% below the measured one in MnO, and 7 to 25% below PBEsol+U's in four oxides.", "By symmetry, the optical modes are 3Ag + 3Bg, seen in Raman spectra alone; and 5Au + 7Bu, seen in infrared spectra alone.", "Only a few kinds of bond are examined in naming a mode's motion, so it may also stretch others.", "The lines are at their harmonic, transverse frequencies. Stability away from Γ wasn't calculated. Intensities are areas, averaged over directions and for a mole of the formula as it's written. A relative one has the largest as 100, and is null where symmetry forbids the line. Brackets give the direction of the field that is absorbed. Only the main shares of the kinetic energy are given.", "The remaining notes are on the crystal's structure and ground state.", "In our tests on five chlorides and bromides, the gap in r²SCAN with a U was up to 1.5 eV too narrow.", "r²SCAN+U can choose the wrong magnetic order, or give one to a crystal that really has none."], "caution": "Some of these results are doubtful; see the notes after them.", "structure": {"cell": {"a": 7.393, "b": 10.086, "c": 3.727, "beta": 93.33}, "sites": [["Li", "4e", 0.25, 0.25, 0], ["Cr", "2c", 0, 0, 0.5], ["Cl", "4h", 0, 0.2396, 0.5], ["Cl", "4i", 0.2427, 0, 0.9558]], "relaxed_in": "r²SCAN+U (U = 1 eV on Cr)", "starting_structure": "a calculated one from the Materials Project"}, "values": {"infrared_active_lines": 12, "strongest_line_cm-1": 52, "its_intensity_km_per_mol": 419, "total_intensity_km_per_mol": 1767, "highest_polar_longitudinal_frequency_cm-1": 372, "lines": [{"frequency_cm-1": 52, "symmetry": "Bu (⊥ b)", "relative_intensity": 100, "raman_active": false, "kinetic_energy": "Li 91%", "motion": "stretches Li–Cl"}, {"frequency_cm-1": 97, "symmetry": "Bg", "relative_intensity": null, "raman_active": true, "kinetic_energy": "Cl 100%"}, {"frequency_cm-1": 109, "symmetry": "Bg", "relative_intensity": null, "raman_active": true, "kinetic_energy": "Cl 100%"}, {"frequency_cm-1": 111, "symmetry": "Bu (⊥ b)", "relative_intensity": 10, "raman_active": false, "kinetic_energy": "Cl 53%, Cr 41%"}, {"frequency_cm-1": 124, "symmetry": "Ag", "relative_intensity": null, "raman_active": true, "kinetic_energy": "Cl 100%", "motion": "stretches Cr–Cl"}, {"frequency_cm-1": 133, "symmetry": "Bu (⊥ b)", "relative_intensity": 14, "raman_active": false, "kinetic_energy": "Cl 68%, Li 18%"}, {"frequency_cm-1": 140, "symmetry": "Bu (⊥ b)", "relative_intensity": 10, "raman_active": false, "kinetic_energy": "Cl 60%, Cr 32%", "motion": "stretches Cr–Cl"}, {"frequency_cm-1": 148, "symmetry": "Au (∥ b)", "relative_intensity": 0, "raman_active": false, "kinetic_energy": "Li 93%", "motion": "stretches Li–Cl"}, {"frequency_cm-1": 174, "symmetry": "Au (∥ b)", "relative_intensity": 2, "raman_active": false, "kinetic_energy": "Cl 50%, Li 30%, Cr 20%"}, {"frequency_cm-1": 194, "symmetry": "Ag", "relative_intensity": null, "raman_active": true, "kinetic_energy": "Cl 100%", "motion": "stretches Cr–Cl"}, {"frequency_cm-1": 207, "symmetry": "Bg", "relative_intensity": null, "raman_active": true, "kinetic_energy": "Cl 100%"}, {"frequency_cm-1": 215, "symmetry": "Bu (⊥ b)", "relative_intensity": 71, "raman_active": false, "kinetic_energy": "Li 69%, Cl 31%", "motion": "stretches Li–Cl"}, {"frequency_cm-1": 235, "symmetry": "Au (∥ b)", "relative_intensity": 81, "raman_active": false, "kinetic_energy": "Li 70%, Cl 30%", "motion": "stretches Li–Cl"}, {"frequency_cm-1": 253, "symmetry": "Ag", "relative_intensity": null, "raman_active": true, "kinetic_energy": "Cl 100%", "motion": "stretches Cr–Cl"}, {"frequency_cm-1": 262, "symmetry": "Bu (⊥ b)", "relative_intensity": 64, "raman_active": false, "kinetic_energy": "Li 57%, Cr 21%, Cl 21%", "motion": "stretches Li–Cl"}, {"frequency_cm-1": 267, "symmetry": "Au (∥ b)", "relative_intensity": 63, "raman_active": false, "kinetic_energy": "Li 41%, Cl 35%, Cr 24%", "motion": "stretches Cr–Cl and Li–Cl"}, {"frequency_cm-1": 336, "symmetry": "Bu (⊥ b)", "relative_intensity": 6, "raman_active": false, "kinetic_energy": "Cr 40%, Li 38%, Cl 22%", "motion": "stretches Cr–Cl and Li–Cl"}, {"frequency_cm-1": 354, "symmetry": "Au (∥ b)", "relative_intensity": 0, "raman_active": false, "kinetic_energy": "Li 59%, Cr 27%", "motion": "stretches Li–Cl"}]}, "ground_state": {"method": "r²SCAN+U", "program": "dft", "energy_above_hull_meV_per_atom": 7, "magnetic_order": "antiferromagnetic"}, "notes_on_the_results": {"notes": ["The second strongest line, at 235 cm⁻¹, is 81% as strong as the strongest, so a small error could make them change places.", "The Born charges, as means over directions and each element's atoms, are 1.18 for Li, 1.78 for Cr and −1.04 for Cl. A line's dipole needn't follow from the mean Born charges, since their principal values run from 0.88 to 1.49 for Li and from 1.42 to 2.14 for Cr.", "The polar mode at 52 cm⁻¹ is so soft that a small error in the forces would move it far.", "The remaining notes are on the crystal's structure and ground state.", "The crystal lies 7 meV per atom above another structure of this formula, one from the Materials Project in space group C2/c."]}, "run_times": {"this_property": ["r²SCAN+U finite-difference Γ-point phonons with their ground state (14 atoms, 60 k-points, spin-polarised): 3.7 min on 16 vCPUs (Intel Xeon).", "r²SCAN+U single point with Berry-phase polarisation, 4 runs (14 atoms, 4×4×4 k-mesh, spin-polarised): 16 to 44 s each on 4 vCPUs, summing to 2.0 min.", "r²SCAN+U single point with Berry-phase polarisation, 9 runs (14 atoms, 4×4×4 k-mesh, spin-polarised): 11 to 23 s each on 16 vCPUs (Intel Xeon), summing to 2.8 min.", "HSE06 single point (14 atoms, 16 k-points, spin-polarised): 1.7 min on 16 vCPUs (Intel Xeon).", "HSE06 DFPT permittivity and Born charges with their ground state (14 atoms, 16 k-points, further k-points of its own for the field's response, spin-polarised): 3.9 min on 32 vCPUs (Intel Xeon).", "Together these used 4.4 vCPU-hours."]}}